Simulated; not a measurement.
{"formula": "Sr2PtAuP2", "space_group": "P-6m2", "property": "Bader charges", "method": {"name": "r²SCAN, with Bader's analysis of the density", "program": "our DFT code", "known_error": "In our tests on over 100 crystals, our DFT code's and VASP's mean charges of an element differed by 0.01 e in the median, and by about 0.3 e at most, in perchlorates, where our DFT code's match a calculation with all the electrons."}, "notes": ["A Bader charge is not an oxidation state: in a salt it's usually smaller, and in an alloy it also counts how the atoms share the space.", "Our own script averages the atoms' charges, and gives any maximum of the density on a bond between two like atoms of a non-metal or metalloid to those atoms.", "Electrons between the atoms, as in an electride, count as an atom's unless the density has a maximum there.", "The values leave out spin–orbit coupling."], "values": {"mean_charges_e": {"Sr": 1.46, "Pt": -0.89, "Au": -0.62, "P": -0.7}, "mean_basin_volumes_Å3": {"Sr": 18.2, "Pt": 26.3, "Au": 26.1, "P": 23.2}}, "structure": {"cell": {"a": 4.2, "c": 8.86}, "sites": [["Sr", "2g", 0, 0, 0.2409], ["Pt", "1c", "1/3", "2/3", 0], ["Au", "1f", "2/3", "1/3", 0.5], ["P", "1d", "1/3", "2/3", 0.5], ["P", "1e", "2/3", "1/3", 0]], "relaxed_in": "r²SCAN", "starting_structure": "a calculated one from the Open Quantum Materials Database"}, "ground_state": {"method": "r²SCAN", "program": "our DFT code", "energy_above_hull_meV_per_atom": 11, "magnetic_order": "none"}, "run_times": {"this_property": ["Our DFT code, r²SCAN single point with Bader charges (6 atoms, 864 k-points): 16 s on 4 vCPUs (AMD EPYC)."]}}